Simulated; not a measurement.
{"material": "amorphous Ga₃₈In₃₇Sn₂₅ oxide", "family": "amorphous oxide semiconductors", "design": {"base": "Sn", "second": "Ga", "second_percent": 38, "third": "In", "third_percent": 37, "fourth": null, "fourth_percent": 0}, "nominal_atomic_percent": {"Ga": 14.48, "In": 14.1, "O": 61.9, "Sn": 9.52}, "method": "One cell of this glass, which learned potentials quenched from the melt and DFT then relaxed. One cell's values scatter about the glass's. Springs kept the hot anions from pairing. So fast a quench leaves more disorder than a real glass has, and the composition may really crystallise or unmix. VASP then calculated the cells in r²SCAN+rVV10 at one k-point, without spin. A cell counts as relaxed if no force is over 0.15 eV/Å. A learned potential proposes how the ions follow a strain or a field, and directions in which it slides are pinned. That can leave one cell's modulus a fifth too high. The moduli are Voigt's averages, an upper bound. Neighbours are counted within 1.32 times the cation's usual distance to its three nearest anions, and their means are over the cations. The mean bond length averages each kind of bond's median. The formation energy is from the elements' crystals and molecules, whose runs had their own cutoff and k-meshes, with no correction. The electrons' responses are plain r²SCAN's. ε∞ is from our DFT code, by perturbation theory on a 3×3×3 mesh, with the cells as VASP had relaxed them. The ions' part of κ is VASP's, with Born charges from a finite field at one k-point. The spectrum is VASP's, of independent electrons on a 3×3×3 mesh, with the empty bands raised by HSE06's shift. Tauc's line is fitted where α is 30,000 to 200,000 per cm, and no gap is given where it ends well below the cells' lowest transitions. The index is at 633 nm, from our DFT code's ε∞, with that spectrum's dispersion.", "check_against_measurements": {"summary": "Against measurements on dense films and bulk glasses of oxides and oxynitrides, this method's mean error, and its root-mean-square error in a change, were: density 1% low and 5% (45 cases); Young's modulus 18% low and 21% (29 cases); index 1% high and 3% (34 cases); dielectric constant κ 3% low and 37% (76 cases); Tauc gap 13% low and 23% (31 cases, and 1 with no value). Over amorphous materials of all sorts, they were 1% high and 2% for 50 bond lengths, and 1% high and 13% for 53 coordination numbers. No formation energy or thermal conductivity was compared. Those cases had ε∞ from VASP's finite field at one k-point, so the index and κ with our DFT code's ε∞ haven't been compared with measurements.", "properties": {"density": {"bar": "met", "least_change_taken_as_resolved": "12%"}, "Young's modulus": {"bar": "missed, with an error in a change of 21% (23% among films), against a bar of 11% and 64% for predicting no change", "least_change_taken_as_resolved": "26%"}, "refractive index": {"bar": "missed, with an error in a change of 4.1% among films, against a bar of 3.5% and 19% for predicting no change", "least_change_taken_as_resolved": "7%"}, "dielectric constant κ": {"bar": "missed, with an error in a change of 37% (45% among films), against a bar of 15% and 90% for predicting no change", "least_change_taken_as_resolved": "57%"}, "mean bond length": {"bar": "missed, with an error in a change of 2.7% among films, against a bar of 2% and 22% for predicting no change", "least_change_taken_as_resolved": "4%"}, "mean coordination number": {"bar": "missed, with an error in a change of 13% (15% among films), against a bar of 10% and 69% for predicting no change", "least_change_taken_as_resolved": "17%"}}}, "atoms_in_the_cell": {"Ga": 15, "In": 13, "O": 60, "Sn": 9}, "density_g_per_cm3": 6.134, "youngs_modulus_gpa": 91.768, "mean_coordination": 5.243, "mean_bond_length_angstrom": 2.034, "formation_energy_ev_per_atom": -1.838, "static_dielectric_constant": 15.546, "refractive_index": 2.077, "bulk_modulus_gpa": 94.622, "shear_modulus_gpa": 34.284, "electronic_dielectric_constant": 4.107, "hse06_gap_between_levels_at_gamma_ev": 2.458, "failures": [], "structure_from_the_learned_potential": {"cubic_cell_side_angstrom": 10.747, "positions_angstrom": {"Ga": [[5.811, 1.218, 2.176], [9.764, 5.617, 4.338], [7.881, 0.154, 4.248], [8.972, 6.363, 7.371], [5.898, 1.423, 6.248], [2.447, 9.207, 4.261], [0.985, 4.164, 6.814], [4.498, 8.809, 1.784], [0.291, 3.552, 0.959], [10.102, 2.752, 4.787], [9.825, 8.695, 9.102], [5.248, 3.402, 10.684], [0.71, 5.745, 9.416], [0.89, 0.531, 3.263], [8.519, 4.06, 9.732]], "In": [[1.575, 8.926, 0.897], [1.799, 4.936, 3.178], [7.192, 9.164, 6.777], [10.329, 0.859, 10.491], [6.308, 4.468, 7.356], [2.77, 1.501, 1.2], [7.995, 3.288, 2.187], [2.754, 1.371, 5.36], [6.779, 6.469, 4.315], [1.016, 7.381, 6.25], [9.476, 1.359, 7.153], [4.642, 10.197, 9.42], [4.34, 7.694, 6.76]], "O": [[0.077, 7.15, 4.421], [0.108, 5.965, 7.508], [2.498, 10.206, 6.144], [4.368, 2.311, 2.477], [6.466, 0.068, 10.32], [0.763, 9.507, 9.824], [4.889, 7.805, 0.144], [8.513, 6.036, 5.644], [0.085, 8.866, 7.37], [3.75, 2.479, 10.27], [3.675, 5.177, 3.717], [1.782, 4.404, 8.552], [4.698, 5.89, 7.998], [10.12, 7.024, 9.942], [2.784, 8.003, 8.242], [2.836, 8.397, 2.531], [4.873, 5.199, 0.148], [8.843, 2.218, 9.383], [0.939, 0.245, 1.469], [2.804, 7.685, 5.3], [5.661, 7.449, 2.669], [5.939, 4.779, 5.352], [10.305, 4.49, 10.229], [1.154, 2.219, 10.473], [7.985, 5.046, 0.624], [9.184, 3.943, 3.787], [4.613, 2.32, 5.27], [8.457, 7.981, 8.018], [6.412, 4.76, 2.724], [0.978, 2.038, 4.266], [7.235, 2.515, 6.933], [8.056, 5.129, 8.319], [3.545, 10.155, 0.587], [2.905, 0.43, 8.848], [0.785, 4.795, 5.037], [6.081, 7.704, 5.739], [5.444, 8.927, 8.05], [2.294, 2.73, 6.84], [2.047, 6.512, 10.522], [0.569, 9.677, 4.073], [10.148, 3.237, 6.594], [10.501, 8.161, 1.705], [9.662, 2.351, 1.322], [1.826, 3.281, 1.934], [9.292, 1.105, 5.041], [2.817, 0.213, 3.568], [6.44, 3.428, 9.276], [0.068, 5.265, 1.981], [5.286, 1.062, 7.987], [6.391, 10.673, 5.386], [8.099, 0.031, 7.852], [8.61, 10.129, 2.542], [0.46, 0.928, 8.224], [8.625, 6.718, 3.041], [7.685, 7.66, 0.641], [7.082, 1.727, 3.409], [9.071, 9.955, 10.352], [6.494, 2.419, 0.893], [5.89, 10.112, 2.057], [8.452, 9.172, 4.951]], "Sn": [[3.803, 6.629, 9.623], [9.48, 6.528, 1.057], [6.218, 6.284, 1.17], [1.646, 9.933, 7.994], [7.034, 1.442, 8.885], [2.257, 2.359, 8.818], [4.98, 3.76, 3.886], [7.558, 9.66, 0.871], [9.692, 8.58, 3.538]]}}, "structure_relaxed_by_dft": {"cubic_cell_side_angstrom": 10.733, "positions_angstrom": {"Ga": [[5.813, 1.205, 2.185], [9.75, 5.623, 4.332], [7.88, 0.167, 4.259], [8.97, 6.371, 7.373], [5.892, 1.426, 6.255], [2.432, 9.202, 4.23], [0.994, 4.172, 6.832], [4.481, 8.785, 1.769], [0.308, 3.547, 0.955], [10.102, 2.785, 4.801], [9.794, 8.699, 9.086], [5.244, 3.377, 10.693], [0.717, 5.751, 9.413], [0.849, 0.556, 3.245], [8.502, 4.052, 9.724]], "In": [[1.565, 8.894, 0.872], [1.796, 4.932, 3.183], [7.169, 9.15, 6.77], [10.318, 0.856, 10.492], [6.324, 4.458, 7.346], [2.772, 1.478, 1.217], [7.996, 3.283, 2.191], [2.745, 1.381, 5.329], [6.772, 6.462, 4.304], [1.043, 7.369, 6.256], [9.44, 1.375, 7.156], [4.63, 10.166, 9.411], [4.326, 7.668, 6.722]], "O": [[0.09, 7.152, 4.426], [0.123, 5.953, 7.512], [2.485, 10.193, 6.105], [4.382, 2.33, 2.451], [6.454, 0.043, 10.313], [0.762, 9.491, 9.789], [4.877, 7.787, 0.112], [8.504, 6.047, 5.644], [0.054, 8.853, 7.335], [3.76, 2.436, 10.252], [3.657, 5.144, 3.787], [1.831, 4.409, 8.574], [4.708, 5.868, 7.971], [10.102, 7.023, 9.933], [2.725, 7.928, 8.165], [2.815, 8.371, 2.514], [4.852, 5.181, 0.144], [8.843, 2.205, 9.392], [0.929, 0.231, 1.451], [2.807, 7.667, 5.254], [5.636, 7.429, 2.652], [5.966, 4.758, 5.343], [10.299, 4.481, 10.21], [1.156, 2.213, 10.451], [7.975, 5.045, 0.621], [9.138, 3.951, 3.803], [4.608, 2.313, 5.263], [8.41, 7.974, 8.031], [6.387, 4.746, 2.696], [0.986, 2.076, 4.241], [7.246, 2.51, 6.932], [8.059, 5.123, 8.308], [3.541, 10.143, 0.582], [2.905, 0.409, 8.8], [0.775, 4.782, 5.038], [6.063, 7.709, 5.704], [5.408, 8.897, 8.032], [2.292, 2.727, 6.83], [2.044, 6.55, 10.522], [0.559, 9.682, 4.068], [10.132, 3.25, 6.621], [10.479, 8.158, 1.706], [9.672, 2.339, 1.355], [1.867, 3.3, 1.912], [9.306, 1.115, 5.037], [2.801, 0.237, 3.525], [6.44, 3.426, 9.275], [0.06, 5.257, 1.989], [5.28, 1.066, 7.998], [6.38, 10.659, 5.385], [8.081, 0.023, 7.858], [8.596, 10.133, 2.547], [0.459, 0.933, 8.194], [8.608, 6.723, 3.038], [7.669, 7.654, 0.636], [7.069, 1.745, 3.429], [9.057, 9.943, 10.352], [6.526, 2.381, 0.878], [5.878, 10.085, 2.072], [8.454, 9.169, 4.965]], "Sn": [[3.788, 6.599, 9.587], [9.465, 6.526, 1.058], [6.206, 6.271, 1.153], [1.614, 9.929, 7.951], [7.026, 1.433, 8.908], [2.261, 2.337, 8.806], [4.992, 3.75, 3.885], [7.548, 9.647, 0.881], [9.681, 8.576, 3.543]]}}, "run_times": ["r²SCAN response to a field in our DFT code, 4 runs (97 to 100 atoms): 26 s each on one H100."]}